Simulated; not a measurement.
{"step": "Ni(tmeda)Cl2* + AlI2* → Ni(tmeda)Cl* + AlClI2*", "abbreviations": {"tmeda": "tetramethylethylenediamine, C6H16N2"}, "face": "NiAl(100)", "about": "Part of a network of reactions for the thermal atomic layer deposition of NiAl on itself. The slab was cut from the crystal at rev-vdW-DF2's lattice (a = 2.881 Å), and is 8.6 Å thick, with its lowest 57% of atoms held and Al outermost. In rev-vdW-DF2 its surface energy is 26% above that of the lowest face that was tried, (110), at chemical potentials midway between those of the film's equilibria with its two neighbouring solids. In rev-vdW-DF2's tests of this slab with Cl, CO and an adatom, a finer k-mesh than the energies' moved an energy of adsorption by up to 0.02 eV (1.4%), a wider cell (where the site was the same) by 0.007 eV (0.4%), and more held layers by 0.03 eV (1.9%), where the percentages are of those energies' mean size.", "method": "Plane-wave PAW DFT in our DFT code. rev-vdW-DF2 made the structures and vibrations, from starts that learned potentials proposed, and r²SCAN+rVV10, optB88-vdW and RPBE are single points on those structures. optB88-vdW is close kin to rev-vdW-DF2, so their agreement shows little, and RPBE has no dispersion, so it binds large fragments too weakly. A star marks what is adsorbed. Each fragment is alone in its cell on a clean face, where a film that grows is crowded and rough. Energies are electronic, with no zero-point energy unless they say so. The slab is Al72Ni54, with its lowest 72 atoms held, in a cell of 1.49 nm² by 30 Å, with a dipole correction. Its k-mesh is 2×2 shifted for structures and 3×3 shifted for energies, which are extrapolated from a Gaussian smearing of 0.2 eV. Each energy had a search for lower electronic states. rev-vdW-DF2's also tested for a magnet, and the other methods have spin only where it found one. Wavenumbers are with the slab held still, so by the reduced mass the stretch of a bond to one of its atoms is too low, by up to about half where that atom is much the lighter. Reactants and products are each at their lowest found, and apart, from runs that aren't among those timed here. For a metal complex that any cycle doses, a whole silane, H2, O2, O3 and N2O, that is only among the forms in which it lands from the gas. Atoms count as bonded within 1.22 times the sum of their covalent radii plus 0.1 Å, and hollows of different stacking aren't told apart.", "search": "The learned potential PET-MAD began 36 scans and 80 guesses with the bonds half made, and refined the lowest. Another learned potential climbed from 32 copies of the lowest tops. A second search began from a low pose of Ni(tmeda)Cl2* that DFT had relaxed. DFT tried 4 of the lowest paths, and a lower one may exist. Moves between sites and conformers are taken to be faster than the step. One calculator jumped between all these structures, which is the likely cause of any warning on its trajectory's energy.", "known_errors": ["Against 15 barriers of small molecules on Ru, Rh, Ir and NiAl, derived from measurements (three are those of functionals that match molecular beams, one of them RPBE), the mean absolute error was 0.41 eV (46% of the mean size) in rev-vdW-DF2, 0.50 (55%) in r²SCAN+rVV10, 0.35 (39%) in optB88-vdW and 0.16 (18%) in RPBE. On average rev-vdW-DF2 put the 7 from the gas 0.56 eV (77%) too low, the 5 splittings on the surface 0.29 eV (31%) too low and the 3 recombinations 0.28 eV (22%) too high. In rev-vdW-DF2, 29 differences between them of over 0.2 eV (0.87 on average) were 58% off, and 86% had the right sign. So rev-vdW-DF2 missed our pass mark (0.2 eV and 25%, with differences under 50% off and 85% right in sign). RPBE met it. Trends between faces are barely tested. No measured case had a halogen, a precursor or a large ligand, or was on Mo or a silicide.", "In all 26 whole reactions that were checked against tabulated enthalpies (of metal halides, carbonyls and RuO₄), all four methods put the way from the gaseous precursor to the film too far uphill, by a mean 1.6 to 1.9 eV a molecule (47% to 57% of the mean size). Their spread doesn't show this error, and how it's shared among the steps is unknown.", "A random 162 steps were searched again on PET-MAD alone, about three times as hard and from another seed. In rev-vdW-DF2 its top was over 0.1 eV lower (about 14% of a typical barrier) in 24, and that much higher in 11. Only 10 of the lower ones were converged saddles that lead to the products, and those were at most 0.5 eV lower.", "As a test of the program alone, VASP made r²SCAN+rVV10 single points on the same structures for 1099 steps of smaller fragments without spin. Its barriers differed from our DFT code's by a mean 0.004 eV (0.6% of their mean size), and by at most 0.03."], "outcome": "On the lowest proposed path DFT couldn't converge this step's saddle, so the barrier is only an estimate, which may be too high or too low. The top is no stationary point: DFT relaxed it with its reacting coordinates held where PET-MAD's path was highest, and with springs on any other bond within the adsorbate that was about to part. ", "in_rev-vdW-DF2": {"apart": {"Ni(tmeda)Cl2*": "Ni to 4 Al; N to 1 Al; Cl to 1 Al (×2)", "AlI2*": "Al to 2 Al; I to 1 Al (×2)", "AlClI2*": "Al to 1 Al; I to 1 Al (×2)", "Ni(tmeda)Cl*": "Ni to 4 Al and 1 Ni; N to 1 Al; Cl to 1 Al"}, "at_the_top": {"bonds_to_the_slab_Å": {"Ni1–Al(s)": [2.39, 2.41, 2.62, 2.71], "N17–Al(s)": [2.19], "Cl26–Al(s)": [2.27], "Cl27–Al(s)": [2.25], "Al28–Al(s)": [2.6, 2.6], "I30–Al(s)": [2.87, 2.89]}, "own_bonds_Å": {"Ni1–N6": 2.16, "C2–N6": 1.49, "N6–C7": 1.49, "N6–C11": 1.49, "C11–C14": 1.52, "C14–N17": 1.52, "N17–C18": 1.49, "N17–C22": 1.49, "Ni1–Cl26": 2.63, "Ni1–Cl27": 2.51, "Al28–I29": 2.57, "Al28–I30": 3.12}, "bader_charge_e": -3.27, "bader_charges_e": {"Ni1": -0.64, "C2": 0.28, "N6": -0.91, "C7": 0.29, "C11": 0.3, "C14": 0.24, "N17": -1.1, "C18": 0.26, "C22": 0.27, "Cl26": -0.82, "Cl27": -0.8, "Al28": 0.5, "I29": -0.73, "I30": -0.72}, "work_function_eV": {"clean": 4.24, "with_it": 3.73}, "largest_move_of_a_slab_atom_Å": 0.18, "wavenumbers_cm-1": "50i 17 26 32 50 58 60 72 79 84 93 96 100 110 127 139 148 157 162 176 187 208 211 226 242 256 264 289 304 326 335 353 364 364 452 460 466 499 510 757 796 835 945 968 987 1003 1048 1062 1071 1085 1117 1146 1161 1167 1205 1219 1266 1304 1338 1373 1382 1388 1406 1414 1420 1426 1429 1432 1438 1443 1450 1453 1457 1464 2867 2886 2894 2898 2908 2920 2969 2977 2989 2993 3003 3003 3025 3028 3047 3075", "structure_Å": "Ni1 0.00 0.00 1.49; C2 -1.99 0.04 3.76; H3 -2.74 -0.18 2.98; H4 -2.37 -0.30 4.74; H5 -1.85 1.13 3.78; N6 -0.69 -0.60 3.45; C7 0.27 -0.17 4.50; H8 0.48 0.90 4.40; H9 1.21 -0.72 4.40; H10 -0.16 -0.38 5.50; C11 -0.77 -2.08 3.53; H12 -0.78 -2.38 4.60; H13 0.16 -2.47 3.09; C14 -2.01 -2.62 2.83; H15 -2.21 -1.98 1.95; H16 -2.88 -2.53 3.50; N17 -1.95 -4.05 2.33; C18 -3.20 -4.72 2.80; H19 -3.22 -4.73 3.91; H20 -4.08 -4.19 2.42; H21 -3.21 -5.76 2.44; C22 -0.82 -4.83 2.90; H23 -0.93 -5.88 2.57; H24 -0.84 -4.80 4.00; H25 0.14 -4.45 2.53; Cl26 2.52 -0.25 2.22; Cl27 0.09 2.38 2.28; Al28 5.20 1.07 2.20; I29 5.28 0.53 4.71; I30 7.39 3.27 2.44; Al(s) 0.19 -1.90 0.02; Al(s) 0.17 2.18 0.05; Al(s) -1.87 0.06 0.01; Al(s) 2.26 0.11 0.00; Al(s) -1.87 -3.98 0.14; Al(s) 4.23 2.19 0.06; Al(s) 6.25 0.04 0.05; Al(s) 6.30 4.14 -0.06; Al(s) 8.30 2.13 -0.05"}}, "notes": ["Whatever has over nine atoms other than H is in a wider cell than the rest. Each energy is taken against its own cell's clean slab.", "Past the top further bonds part, to give Ni(tmeda)Cl* + AlClI* + I*, so the path doesn't end at the equation's products, and any backward rate follows only from detailed balance."], "run_times": ["a search for a fragment's poses with the learned potential PET-MAD (153 atoms): 1,703 s on 16 vCPUs (AMD EPYC).", "a search for a step's saddles with the learned potential PET-MAD, 2 runs (156 atoms): 4,295 to 5,911 s each on 16 vCPUs (AMD EPYC).", "rev-vdW-DF2 search for a saddle and its ends in our DFT code, with the learned potential PET-MAD choosing the steps, 3 runs (156 atoms): 1,882 to 8,129 s each on 16 vCPUs (AMD EPYC).", "rev-vdW-DF2 relaxation of a slab in our DFT code (126 atoms): 69 s on 16 vCPUs (Intel Xeon).", "rev-vdW-DF2 single point on a slab in our DFT code, with a search for lower electronic states, 3 runs (126 to 156 atoms): 56 to 1,065 s each on 16 vCPUs (AMD EPYC, Intel Xeon).", "r²SCAN+rVV10 single point on a slab in our DFT code, with a search for lower electronic states, 2 runs (126 to 156 atoms): 351 to 546 s each on 16 vCPUs (AMD EPYC, Intel Xeon).", "optB88-vdW single point on a slab in our DFT code, with a search for lower electronic states, 2 runs (126 to 156 atoms): 133 to 435 s each on 16 vCPUs (AMD EPYC, Intel Xeon).", "RPBE single point on a slab in our DFT code, with a search for lower electronic states, 2 runs (126 to 156 atoms): 76 to 105 s each on 16 vCPUs (AMD EPYC).", "searches for saddles and their ends with a learned potential, and not DFT (156 atoms): 44 s on one shared H100.", "rev-vdW-DF2 relaxation of a held top in our DFT code, with the learned potential PET-MAD choosing the steps (156 atoms): 560 s on 16 vCPUs (AMD EPYC).", "rev-vdW-DF2 force constants of an adsorbate by finite differences in our DFT code, 5 runs (156 atoms): 1,005 to 1,697 s each on 16 vCPUs (AMD EPYC)."]}